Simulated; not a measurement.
{"material": "amorphous SiO₂/largely crystalline HfO₂ with an oxide layer of 75% Ac and 25% Ce", "family": "dipole layers between amorphous silica and largely crystalline hafnia", "design": {"dopant": "Ac", "codopant": "Ce", "share": 25}, "added_cations_1e14_per_cm2": {"Ac": 5.44, "Ce": 1.81}, "method": "Learned potentials made this structure. NEP89 quenched the two films, and PET-MAD relaxed them, and then, with every mass set to 25 u, melted the middle of the stack at 5000 K, held it at 3200 K for 4.5 ps, cooled it to 1400 K in 9 ps and then to 100 K, and relaxed it. r²SCAN at 500 eV (PAW, Γ point, dipole correction) then relaxed it for up to 12 steps, towards 0.12 eV/Å. Atoms tagged 0 stayed where the potentials put them, and those tagged 2 moved as one body. The undoped stacks' and crystalline oxides' values were calculated beforehand in the DFT code, with the same PAW files. A threshold shift is the vacuum step of a blank, which is the same stack with a layer of HfO₂, less this stack's.", "check_against_measurements": "This method missed its check: for six elements, differences between mean shifts were 0.32 V off, where 0.25 was allowed and predicting no change gives 0.44. That supports a large change's direction, and not its size. The other quantities are unchecked. No measured shift was compared for Ac. No measured shift was compared for Ce.", "limits": "There is no silicon channel, gate metal or fixed charge, and the layer was put at the interface by hand. The potentials have no explicit long-range electrostatics. PET-MAD's energies favour large dipoles more than r²SCAN's do, so it probably exaggerates differences between layers. The slab's free faces can set its gap. The melt's height is fixed by an assumed volume for each oxide, which the added thickness mostly repeats.", "note": "This is one small glass. Its step scatters from glass to glass by 0.6 to 1.2 V, depending on the layer, so only the mean of many is a prediction. A state's shares are as the DFT code divides it among the atoms, and another division would give other shares.", "zero_of_the_shifts": "The blank only adds HfO₂ to HfO₂, which should shift nothing, yet its vacuum step lies 0.26 ± 0.05 V from that of the stack with no layer, for an unknown cause. So the zero of these shifts is unsure by about that much, and those from the blank were mostly more negative than the measured ones.", "threshold_shift_of_all_cells_V": {"mean": -0.518, "standard_error": 0.067, "cells": 126, "mean_from_the_stack_with_no_layer": -0.249}, "r2SCAN": {"vacuum_step_hafnia_less_silica_eV": -2.128, "slab_gap_eV": 1.57, "highest_filled_state_shares": {"O": 0.9, "Si": 0.01, "Hf": 0.01, "Ac": 0.07, "Ce": 0.02}, "lowest_empty_state_shares": {"O": 0.04, "Si": 0.0, "Hf": 0.0, "Ac": 0.0, "Ce": 0.96}, "threshold_shift_V": 1.038, "largest_force_left_eV_per_angstrom": 0.103, "dopants": {"Ac": {"effective_coordination_number": 5.92, "oxygen_bond_angstrom": 2.574, "share_of_its_oxygens_on_Si": 0.54, "share_of_its_oxygens_on_Hf": 0.36}, "Ce": {"effective_coordination_number": 4.54, "oxygen_bond_angstrom": 2.183, "share_of_its_oxygens_on_Si": 0.42, "share_of_its_oxygens_on_Hf": 0.33}}, "Si_O_Si_bridges": 41, "oxygens_on_one_Si": 14, "O_O_bonds": 0}, "structure_from_the_learned_potentials": {"cell_angstrom": [10.5, 10.5, 30.0], "elements": "O O O Si O O Si Si O O O O O O Si O O Si Si O O O Si O O Si Si Si Si O O O Si Si O O O O O O O O O Si O Si O O O O O O Si Si Si O Si O Si O Si O O Si O Si Si O O O O O O O Hf Hf O O O Hf O O O Hf O Hf Hf O O O O Hf O Hf O O Hf O Hf O Hf O O Hf O Hf O O O O O O Hf O O O O Hf Hf Hf O O O O O Hf O Hf O O O Hf Hf Hf O O Hf O Hf O O O O O Ac Ac O Ce O Ac Ce O O O Ac Ac O O O Ac O O O O O", "tags": "010101000100110001111001111100000010100001110011001100111000000011110011212111122111122221111111211112222122122221112211222111121211211221221121111111111111111111111", "positions_angstrom": [[1.491, 1.993, 8.924], [3.31, 6.939, 14.766], [9.067, 2.102, 5.418], [6.142, 9.586, 10.985], [9.126, 8.83, 7.576], [2.734, 8.035, 10.335], [10.117, 4.784, 8.3], [3.852, 3.66, 6.587], [1.049, 8.034, 7.642], [5.244, 8.45, 10.252], [8.272, 7.332, 5.575], [5.706, 0.946, 8.145], [7.305, 2.039, 10.001], [0.341, 10.149, 8.987], [5.2, 6.271, 7.202], [8.322, 10.027, 5.38], [3.523, 3.583, 8.147], [0.961, 0.795, 9.914], [2.752, 8.411, 14.358], [7.946, 2.113, 12.737], [7.068, 10.412, 14.244], [2.605, 4.09, 5.675], [10.39, 8.672, 8.578], [3.559, 1.951, 12.969], [1.076, 8.278, 14.394], [7.2, 2.811, 11.447], [7.079, 6.196, 14.914], [0.185, 9.3, 13.436], [1.323, 4.971, 6.049], [8.034, 4.657, 5.772], [4.728, 7.453, 6.196], [4.507, 6.543, 8.649], [7.152, 0.854, 8.896], [3.943, 8.838, 6.492], [2.242, 0.074, 10.73], [4.949, 4.838, 6.497], [10.081, 4.852, 9.884], [9.481, 3.463, 7.596], [6.614, 1.457, 5.699], [8.233, 0.871, 7.677], [0.058, 4.29, 5.31], [7.203, 10.011, 9.828], [3.14, 9.01, 12.844], [4.031, 7.975, 9.31], [1.112, 4.947, 7.677], [1.286, 8.006, 6.03], [10.451, 1.391, 10.961], [2.175, 4.043, 10.466], [4.82, 10.1, 6.065], [6.773, 6.34, 7.463], [9.131, 8.798, 13.491], [10.061, 7.685, 9.816], [9.26, 3.594, 5.979], [5.319, 1.043, 6.555], [2.739, 2.954, 9.42], [0.738, 8.801, 11.942], [4.465, 1.745, 11.675], [9.29, 6.03, 7.66], [9.034, 8.709, 5.951], [0.013, 8.662, 5.302], [8.076, 6.075, 6.579], [2.578, 8.879, 5.641], [1.52, 6.485, 5.552], [8.101, 0.973, 6.054], [5.27, 0.312, 11.55], [2.259, 9.167, 11.491], [7.515, 8.995, 13.725], [0.498, 0.326, 13.765], [3.565, 8.89, 8.071], [4.25, 2.17, 6.159], [3.84, 2.076, 10.228], [6.232, 2.863, 15.353], [6.907, 5.495, 23.992], [10.297, 5.756, 12.417], [4.195, 5.732, 24.092], [4.459, 9.289, 20.214], [5.256, 3.844, 20.61], [1.426, 3.698, 14.03], [5.227, 9.616, 18.243], [4.312, 1.829, 24.131], [8.219, 0.38, 24.134], [0.599, 10.438, 20.812], [2.398, 4.034, 20.753], [9.851, 2.158, 17.185], [8.62, 5.8, 15.186], [6.976, 7.422, 23.305], [1.413, 3.688, 22.523], [5.273, 7.445, 24.525], [10.493, 3.612, 24.111], [8.911, 3.342, 18.537], [3.216, 0.682, 20.085], [1.847, 3.876, 18.64], [0.688, 2.24, 19.275], [4.721, 2.054, 19.876], [8.297, 1.394, 21.78], [0.927, 0.833, 17.136], [9.569, 9.203, 23.927], [2.716, 8.867, 19.024], [3.902, 5.602, 20.444], [10.024, 7.441, 20.463], [1.502, 0.181, 18.989], [8.035, 8.18, 24.698], [8.322, 6.305, 22.161], [9.185, 5.232, 23.686], [5.702, 2.079, 22.698], [6.981, 0.133, 18.354], [2.726, 2.239, 23.05], [4.905, 5.519, 22.277], [0.829, 3.65, 16.923], [2.341, 5.145, 23.529], [2.99, 0.121, 24.291], [8.494, 9.136, 22.216], [6.397, 4.001, 22.543], [8.044, 0.897, 16.74], [3.308, 9.524, 21.993], [4.812, 7.325, 19.984], [10.268, 6.892, 24.171], [4.184, 9.059, 23.761], [9.3, 9.333, 20.237], [9.298, 2.349, 20.229], [4.642, 3.78, 24.606], [5.503, 0.14, 24.251], [8.03, 3.419, 23.59], [8.125, 3.986, 21.019], [3.498, 2.688, 18.363], [1.21, 7.387, 19.073], [1.598, 6.863, 17.233], [9.396, 1.924, 23.468], [3.703, 3.759, 15.745], [0.217, 0.474, 24.079], [2.738, 6.049, 12.282], [9.309, 5.561, 20.458], [6.839, 0.239, 22.626], [7.68, 1.699, 14.821], [0.396, 5.339, 19.266], [2.888, 7.472, 23.987], [1.698, 0.343, 22.558], [6.05, 1.993, 18.418], [1.305, 6.95, 22.78], [5.81, 8.893, 22.358], [0.216, 2.174, 21.914], [0.041, 5.218, 22.046], [0.847, 8.919, 22.894], [8.857, 0.705, 19.247], [0.516, 5.632, 15.264], [4.134, 7.638, 17.049], [5.988, 5.86, 16.139], [5.246, 3.783, 17.021], [3.25, 9.448, 15.482], [2.216, 1.625, 15.04], [1.387, 6.046, 10.883], [6.937, 8.765, 12.165], [0.18, 9.092, 18.682], [6.978, 7.864, 14.73], [8.417, 6.47, 11.242], [4.213, 4.705, 13.529], [5.618, 2.933, 11.864], [2.225, 6.784, 20.933], [3.482, 5.316, 18.509], [10.265, 3.124, 12.412], [7.706, 8.936, 19.209], [9.469, 2.532, 15.22], [5.9, 0.361, 20.535], [6.474, 5.643, 13.504], [7.898, 4.232, 11.3]]}, "structure_after_r2SCAN": {"cell_angstrom": [10.5, 10.5, 30.0], "elements": "O O O Si O O Si Si O O O O O O Si O O Si Si O O O Si O O Si Si Si Si O O O Si Si O O O O O O O O O Si O Si O O O O O O Si Si Si O Si O Si O Si O O Si O Si Si O O O O O O O Hf Hf O O O Hf O O O Hf O Hf Hf O O O O Hf O Hf O O Hf O Hf O Hf O O Hf O Hf O O O O O O Hf O O O O Hf Hf Hf O O O O O Hf O Hf O O O Hf Hf Hf O O Hf O Hf O O O O O Ac Ac O Ce O Ac Ce O O O Ac Ac O O O Ac O O O O O", "tags": "010101000100110001111001111100000010100001110011001100111000000011110011212111122111122221111111211112222122122221112211222111121211211221221121111111111111111111111", "positions_angstrom": [[1.491, 1.993, 8.924], [3.471, 7.143, 14.597], [9.067, 2.102, 5.418], [6.157, 9.617, 10.974], [9.126, 8.83, 7.576], [2.74, 8.031, 10.296], [10.117, 4.784, 8.3], [3.852, 3.66, 6.587], [1.049, 8.034, 7.642], [5.259, 8.467, 10.252], [8.272, 7.332, 5.575], [5.706, 0.946, 8.145], [7.314, 2.092, 9.902], [0.334, 10.163, 8.903], [5.2, 6.271, 7.202], [8.322, 10.027, 5.38], [3.523, 3.583, 8.147], [0.933, 0.785, 9.862], [2.84, 8.584, 14.227], [7.956, 2.183, 12.563], [7.116, 10.572, 14.214], [2.605, 4.09, 5.675], [10.39, 8.672, 8.578], [3.654, 2.027, 12.876], [1.162, 8.44, 14.311], [7.208, 2.902, 11.304], [7.183, 6.353, 14.769], [0.22, 9.435, 13.359], [1.323, 4.971, 6.049], [8.034, 4.657, 5.772], [4.728, 7.453, 6.196], [4.507, 6.543, 8.649], [7.152, 0.854, 8.896], [3.943, 8.838, 6.492], [2.25, 0.088, 10.619], [4.949, 4.838, 6.497], [10.133, 4.822, 9.881], [9.481, 3.463, 7.596], [6.614, 1.457, 5.699], [8.233, 0.871, 7.677], [0.058, 4.29, 5.31], [7.23, 10.019, 9.825], [3.199, 9.128, 12.706], [4.047, 7.985, 9.303], [1.112, 4.947, 7.677], [1.286, 8.006, 6.03], [10.39, 1.321, 10.904], [2.251, 4.059, 10.485], [4.82, 10.1, 6.065], [6.773, 6.34, 7.463], [9.166, 8.924, 13.472], [10.11, 7.684, 9.816], [9.26, 3.594, 5.979], [5.319, 1.043, 6.555], [2.738, 2.955, 9.413], [0.745, 8.884, 11.881], [4.522, 1.795, 11.572], [9.29, 6.03, 7.66], [9.034, 8.709, 5.951], [0.013, 8.662, 5.302], [8.076, 6.075, 6.579], [2.578, 8.879, 5.641], [1.52, 6.485, 5.552], [8.101, 0.973, 6.054], [5.326, 0.372, 11.504], [2.261, 9.203, 11.399], [7.555, 9.146, 13.716], [0.528, 0.461, 13.668], [3.565, 8.89, 8.071], [4.25, 2.17, 6.159], [3.858, 2.035, 10.137], [6.222, 3.099, 15.017], [7.192, 5.722, 23.631], [10.289, 5.854, 12.387], [4.48, 5.959, 23.731], [4.675, 9.467, 19.903], [5.465, 4.07, 20.285], [1.604, 3.828, 13.76], [5.308, 9.986, 17.956], [4.596, 2.056, 23.771], [8.504, 0.607, 23.773], [0.654, 10.708, 20.509], [2.715, 4.227, 20.403], [9.926, 2.476, 16.941], [8.714, 5.995, 15.077], [7.261, 7.649, 22.945], [1.698, 3.915, 22.162], [5.558, 7.672, 24.164], [10.778, 3.839, 23.75], [9.193, 3.867, 18.416], [3.139, 1.078, 20.218], [2.048, 4.124, 18.236], [0.874, 2.561, 18.985], [4.706, 2.314, 19.715], [8.559, 1.599, 21.437], [0.917, 1.121, 16.906], [9.854, 9.429, 23.566], [2.892, 9.239, 18.829], [4.154, 5.779, 20.101], [9.966, 7.611, 19.774], [1.661, 0.518, 18.75], [8.32, 8.407, 24.338], [8.607, 6.532, 21.8], [9.47, 5.459, 23.325], [5.987, 2.306, 22.338], [7.029, 0.518, 18.124], [3.01, 2.466, 22.689], [5.19, 5.746, 21.916], [0.931, 3.894, 16.616], [2.626, 5.372, 23.168], [3.275, 0.348, 23.93], [8.779, 9.363, 21.856], [6.682, 4.228, 22.183], [8.061, 1.283, 16.538], [3.555, 9.632, 21.665], [5.017, 7.536, 19.563], [10.553, 7.119, 23.811], [4.469, 9.286, 23.4], [9.463, 9.577, 19.826], [9.539, 2.589, 19.953], [4.927, 4.006, 24.246], [5.788, 0.367, 23.891], [8.315, 3.646, 23.229], [8.286, 4.198, 20.754], [3.514, 2.636, 18.085], [1.408, 7.686, 18.767], [1.964, 7.091, 17.053], [9.681, 2.151, 23.108], [3.711, 3.948, 15.61], [0.502, 0.701, 23.718], [2.588, 6.2, 12.301], [9.532, 5.686, 19.992], [7.124, 0.466, 22.265], [7.707, 1.93, 14.604], [0.755, 5.578, 18.98], [3.173, 7.699, 23.626], [1.983, 0.57, 22.197], [6.108, 2.327, 18.245], [1.59, 7.176, 22.419], [6.095, 9.12, 21.998], [0.47, 2.442, 21.566], [0.303, 5.437, 21.656], [1.132, 9.145, 22.534], [9.05, 1.065, 18.842], [0.654, 5.817, 14.871], [4.429, 7.859, 16.765], [6.1, 5.94, 15.97], [5.329, 3.936, 16.79], [3.342, 9.669, 15.302], [2.325, 1.726, 14.899], [1.323, 6.088, 10.816], [6.945, 8.85, 12.183], [0.388, 9.418, 18.345], [7.008, 8.039, 14.758], [8.306, 6.564, 11.312], [4.194, 4.756, 13.318], [5.627, 3.034, 11.697], [2.456, 7.017, 20.568], [3.859, 5.348, 18.176], [10.32, 3.16, 12.27], [7.712, 9.354, 19.037], [9.495, 2.798, 14.983], [5.962, 0.665, 20.259], [6.631, 5.889, 13.31], [7.885, 4.317, 11.137]]}, "run_times": ["melt and quench of 2 cells with the learned potential PET-MAD, 64 runs (165 atoms): 2,107 to 7,137 s each on 4 vCPUs (AMD EPYC, Intel Xeon).", "r²SCAN relaxation, 128 runs (165 atoms): 450 to 18,720 s each on 16 vCPUs (AMD EPYC, Intel Xeon).", "HSE06 single point, 4 runs (165 atoms): 809 to 3,202 s each on 16 vCPUs (AMD EPYC, Intel Xeon)."]}